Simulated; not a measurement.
{"formula": "CdAlAsSe", "space_group": "R3m", "property": "point defect", "of": {"defect": "Mg on Al's site"}, "method": {"name": "r²SCAN+rVV10 supercell at one k-point, searched from several starting structures in PBEsol, corrected for its size, and set against HSE06's band edges", "program": "VASP 6.6.1, with our DFT code for the band edges and the permittivity, and pydefect 0.10.1 for the correction", "known_error": "Twenty-four acceptors' levels were 0.26 eV from measured ones on average, and mostly too deep; formation energies were 0.5 eV off for Schottky and Frenkel pairs, nearly all in halides, and a like calculation of neutral oxygen vacancies was 0.8 eV off."}, "notes": ["Charges from +1 to −1 were calculated, in a supercell of 48 atoms whose images lie 11.0 Å apart. There, at one mean-value k-point, away from Γ, VASP relaxed six defect structures with PBEsol, and then, with r²SCAN+rVV10, the best at each charge that the defect held. A relaxation stops, often at its first step in the second functional, once it is predicted to gain under 4 meV more in the first or 8 meV in the second, and that gain is counted. One that runs out of steps may have up to 50 meV left. The size correction (after Kumagai and Oba) uses a static permittivity of 10.0 to 10.5 by axis.", "Only the nearest neighbours are listed, so longer bonds may be left out.", "The remaining notes are on the crystal's structure and ground state.", "The gap in r²SCAN+rVV10 is typically 20 to 30% too narrow, by our tests."], "values": {"host_band_gap_eV": 2.01, "stable_charges": [0, -1], "transition_levels": [{"charges": "0/-1", "above_valence_band_eV": 0.07, "below_conduction_band_eV": 1.93, "kind": "shallow acceptor"}], "formation_energy_with_fermi_level_at_valence_band_top_eV": {"0": 1.76, "-1": 1.83}, "formation_energy_with_fermi_level_in_mid_gap_eV": 0.83, "growth_for_these_energies": {"favours_the_defect": "most", "chemical_potentials_from_elements_at_0_K_eV": {"Mg": -1.67, "Al": -1.09}, "in_equilibrium_with": ["the phases into which the crystal would decompose, in its place", "solid CdAs from the Materials Project", "solid MgSe from the Materials Project"]}}, "structure": {"cell": {"a": 4.104, "c": 20.663}, "sites": [["Cd", "3a", 0, 0, 0], ["Al", "3a", 0, 0, 0.4935], ["As", "3a", 0, 0, 0.1254], ["Se", "3a", 0, 0, 0.6105]], "relaxed_in": "r²SCAN+rVV10", "starting_structure": "a calculated one, made by putting other elements into a structure from the Materials Project or the Crystallography Open Database and relaxing it with the learned potential PET-OMat"}, "ground_state": {"method": "r²SCAN+rVV10", "program": "our DFT code", "energy_above_hull_meV_per_atom": 11, "magnetic_order": "none"}, "notes_on_the_results": {"notes": ["Aligned by the mean electrostatic potential, HSE06's valence-band top lies 0.24 eV below r²SCAN+rVV10's, and its conduction-band bottom 0.14 eV above r²SCAN+rVV10's, whose gap is 1.62 eV with the supercell's settings. Unless it is said below, a deep level stays put while those edges move, so its depth changes by that edge's shift.", "The level (0/−1) is shallow: no deeper state of its hole was found by a search that began in PBEsol, and a hydrogen-like model with a calculated band mass of 0.54 free-electron masses binds it by roughly 0.071 eV.", "At a charge of −1, it has 1 Se at 2.52 Å and 3 As at 2.57 Å, where Al had 1 Se at 2.42 Å and 3 As at 2.48 Å.", "These energies put the crystal 11 meV per atom above its competing phases of other formulas, which is within the functional's error, so it is taken as level with them, which narrows the chemical potentials' range or fixes them.", "With the Fermi level less than 0.18 eV below the conduction-band bottom its energy is below zero, so it would form until it had pushed the Fermi level back."]}, "run_times": {"this_property": ["Our DFT code, r²SCAN single point, 2 runs (4 atoms): 6 s (108 k-points) and 7 s (400 k-points) on 4 vCPUs (Intel Xeon 6975P-C).", "Our DFT code, r²SCAN single point with band energies, 3 runs (4 atoms): from 4 s (108 k-points, bands at 3 k-points) to 10 s (108 k-points, bands at 68 k-points) on 4 vCPUs, summing to 21 s.", "Our DFT code, HSE06 single point (4 atoms, 108 k-points): 13 s on 16 vCPUs (AMD EPYC).", "Our DFT code, r²SCAN DFPT Γ-point phonons, permittivity and Born charges with their ground state (4 atoms, 196 k-points, 9×9×9 k-mesh for the density and further k-points of its own for the field's response): 78 s on 4 vCPUs (AMD EPYC).", "pydefect, finite-size charge corrections, 5 runs: 2 s each on 4 vCPUs (AMD EPYC), summing to 10 s.", "Its runs, timed or not, include those on the perfect crystal, and any on an element, but not those behind its hull of competing phases."]}}